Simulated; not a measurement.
{"formula": "Ca2ZnSbN", "space_group": "P4/mmm", "property": "Seebeck coefficient against doping and temperature", "of": {"carriers": "holes"}, "method": {"name": "Boltzmann equation at a constant relaxation time, on HSE06's bands with spin–orbit coupling, as our own script fitted them to its levels and r²SCAN's", "program": "The DFT code and BoltzTraP2 26.3.1", "known_error": "In our tests on five undoped semimetals at 300 K, it had the wrong sign in two, and missed the measured coefficients by 8 to 79 μV/K, while it gave another, Fe₂VAl, a false gap of about 1 eV. In later tests with the DFT code on ScAs and WSi₂, whose bands overlap by over 1 eV, it had the right signs, and missed their small coefficients by up to 7 μV/K. Our only test on a doped crystal whose bands overlap by over 0.1 eV in r²SCAN was Cu₃SbSe₄, which is really a semiconductor, and there it missed measured coefficients by up to 370 μV/K."}, "notes": ["Each mass is that of one parabolic band with as many holes and the same conductivity or Seebeck coefficient. Those are of the holes alone, and count the undoped crystal's own among them.", "The values without an axis are for grains of all orientations side by side.", "While one sign of carrier conducts, the coefficient depends on how the relaxation time changes with energy, and not on its length. The second set of values has scattering in proportion to the density of states, which in doped crystals missed measurements by more, nearly always falling short, and sometimes had the wrong sign. Among undoped semimetals it had the measured sign in CoSi, NbP, NbAs, TaAs and ScAs, but on r²SCAN's bands not in Fe₂VAl.", "Doping only moves the Fermi level in the static crystal's bands, which is crude at 10²¹ per cm³. Phonon drag and polarons are left out, and whether the crystal can be so doped or so heated isn't calculated."], "caution": "Some of these results are doubtful; see the notes after them.", "values": {"net_doping_per_cm3": [1e+18, 1e+19, 1e+20, 1e+21], "seebeck_coefficient_microvolt_per_K": {"300 K": [15, 15, 16, 17], "600 K": [25, 25, 29, 31], "900 K": [24, 25, 31, 42]}, "seebeck_coefficient_with_scattering_by_density_of_states_microvolt_per_K": {"300 K": [-7, -7, -6, 9], "600 K": [-29, -29, -23, 10], "900 K": [-35, -35, -32, 7]}, "seebeck_coefficient_by_axis_microvolt_per_K": {"a": {"300 K": [0, 0, -1, -5], "600 K": [-4, -3, -3, -10], "900 K": [-17, -16, -14, -17]}, "c": {"300 K": [25, 26, 26, 22], "600 K": [43, 44, 48, 43], "900 K": [49, 50, 57, 59]}}, "conductivity_over_relaxation_time_1e18_per_ohm_m_s": {"300 K": [49, 50, 53, 87], "600 K": [50, 51, 54, 86], "900 K": [53, 53, 56, 86]}, "conductivity_over_relaxation_time_by_axis_1e18_per_ohm_m_s": {"a": {"300 K": [30, 30, 30, 28], "600 K": [30, 30, 30, 28], "900 K": [31, 31, 31, 28]}, "c": {"300 K": [88, 89, 98, 200], "600 K": [91, 92, 100, 200], "900 K": [97, 98, 110, 200]}}, "undoped_seebeck_coefficient_microvolt_per_K": {"300 K": 15, "600 K": 25, "900 K": 24}, "undoped_seebeck_coefficient_with_scattering_by_density_of_states_microvolt_per_K": {"300 K": -7, "600 K": -29, "900 K": -35}, "undoped_seebeck_coefficient_by_axis_microvolt_per_K": {"a": {"300 K": 0, "600 K": -4, "900 K": -17}, "c": {"300 K": 25, "600 K": 43, "900 K": 49}}, "undoped_conductivity_over_relaxation_time_1e18_per_ohm_m_s": {"300 K": 49, "600 K": 50, "900 K": 53}, "undoped_conductivity_over_relaxation_time_by_axis_1e18_per_ohm_m_s": {"a": {"300 K": 30, "600 K": 30, "900 K": 31}, "c": {"300 K": 88, "600 K": 91, "900 K": 97}}, "undoped_carriers_of_each_sign_per_cm3": {"300 K": 2.1e+20, "600 K": 2.2e+20, "900 K": 2.5e+20}, "fermi_level_below_the_valence_band_top_eV": {"300 K": [0.12, 0.13, 0.15, 0.36], "600 K": [0.11, 0.12, 0.14, 0.35], "900 K": [0.1, 0.1, 0.13, 0.35]}, "conductivity_mass_in_electron_masses": {"300 K": [0.23, 0.24, 0.25, 0.39], "600 K": [0.26, 0.26, 0.28, 0.4], "900 K": [0.29, 0.29, 0.3, 0.41]}, "seebeck_mass_in_electron_masses": {"300 K": [0.68, 0.68, 0.68, 0.79], "600 K": [0.73, 0.73, 0.73, 0.78], "900 K": [0.75, 0.75, 0.76, 0.77]}, "highest_power_factor_over_relaxation_time_1e10_W_per_m_K2_s": {"300 K": 2.7, "600 K": 8.6, "900 K": 15}, "doping_at_that_power_factor_per_cm3": {"300 K": 8e+20, "600 K": 8e+20, "900 K": 1e+21}, "seebeck_coefficient_at_that_power_factor_microvolt_per_K": {"300 K": 19, "600 K": 33, "900 K": 43}, "overlap_of_these_bands_eV": 0.66}, "structure": {"cell": {"a": 4.991, "c": 4.022}, "sites": [["Ca", "2e", 0, 0.5, 0.5], ["Zn", "1a", 0, 0, 0], ["Sb", "1c", 0.5, 0.5, 0], ["N", "1b", 0, 0, 0.5]], "relaxed_in": "r²SCAN", "starting_structure": "a calculated one from the Alexandria database"}, "ground_state": {"method": "r²SCAN", "program": "dft", "energy_above_hull_meV_per_atom": 49, "magnetic_order": "none"}, "notes_on_the_results": {"notes": ["The bands are r²SCAN's, corrected by a fit to HSE06's own levels at 62 k-points. Near the edges the fit misses a point that is left out of it by about 15 meV, on average.", "The bands have an overlap of 0.66 eV, against an overlap of 0.71 eV in r²SCAN with spin–orbit coupling. A narrow gap or an overlap can change much with the method, and these results with it.", "Within 0.3 eV of their top, the valence bands have maxima at a point near k = (0.25, 0, 0) (one valley). Here k is in the reciprocal axes of the conventional cell. Valleys with a barrier of under 15 meV between them count as one.", "BoltzTraP2 interpolated the bands from 627 k-points that symmetry leaves distinct, and misses further points in and around the overlap by about 1 meV.", "If the real crystal has a gap, even HSE06 may leave it too narrow or closed, since the structure was relaxed without one, which can move the bonds that set it.", "The undoped crystal's own electrons and holes change the coefficient by 10 μV/K or more up to 10²⁰ per cm³ at 300 K, up to 10²¹ at 600 K and up to 10²¹ at 900 K, and the second set's often at heavier doping and lower temperature too. Those values hang on the overlap, and on giving electrons and holes the same relaxation time.", "The undoped values hang on the overlap, and the coefficient above all on the assumption that electrons and holes have the same relaxation time. At 300, 600 and 900 K the two sets disagree even in its sign, so the bands alone don't settle it.", "The highest power factor is sought among the dopings of 10¹⁷ to 10²¹ per cm³ that give the coefficient the carriers' own sign, and leave the Fermi level within 0.5 eV of the overlap. At 300, 600 and 900 K its coefficient is under 100 μV/K in size, so the carriers' own conduction of heat would leave a poor thermoelectric."]}, "run_times": {"this_property": ["r²SCAN+SOC single point with band energies, 9 runs (5 atoms, 490 k-points): from 6 s (bands at 16 k-points) to 20 s (bands at 132 k-points) on 16 vCPUs, summing to 2.0 min.", "r²SCAN+SOC single point with band energies (5 atoms, 490 k-points, bands at 4 k-points): 14 s on 4 vCPUs (Intel Xeon).", "Gaussian-process model of a hybrid's correction to the bands, 4 runs: 1 to 2 s each on 4 vCPUs (Intel Xeon), summing to 6 s.", "HSE06+SOC single point with band energies, 3 runs (5 atoms, 5×5×5 k-mesh, light settings): from 39 s (bands at 13 k-points) to 74 s (bands at 18 k-points) on 16 vCPUs, summing to 2.8 min.", "BoltzTraP2, band interpolation and Boltzmann transport (5 atoms, 4 bands, 627 irreducible k-points): 17 s on 4 vCPUs (Intel Xeon).", "BoltzTraP2, band interpolation and search for valleys (5 atoms, 4 bands, 627 irreducible k-points): 16 s on 4 vCPUs (Intel Xeon).", "Together these used 79 vCPU-minutes."]}}